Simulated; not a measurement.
{"formula": "Ag3CuS2", "space_group": "I4_1/amd", "property": "the gap in a hybrid whose share of exact exchange follows the crystal's screening", "method": {"name": "a dielectric-dependent hybrid, starting from the crystal as relaxed in r²SCAN", "program": "dft", "run_in": "DD-r²SCANH with spin–orbit coupling", "in_general": "DD-r²SCANH is r²SCAN with a share 1/ε∞ of exact exchange at every range. Elements beyond Ni bring spin–orbit coupling, except beside some lanthanides. Zero-point motion, narrowing wide gaps by up to 1 eV, is omitted. Allowing for both, over 39 solids (Riemelmoser et al., 2026, Nat. Commun. 17, 8323) its mean error was 0.1 eV for gaps under 4.5 eV and 0.4 above. HSE06 rivals it only below 2 eV. The DFT code gives the permittivity and the levels, and our own scripts find the band edges among them.", "caveats": ["This hybrid has no fitted number, but its authors chose r²SCAN as its base by agreement with measured band gaps, and this crystal may have been among those compared."]}, "notes": ["The DFT code calculated the crystal as relaxed in r²SCAN, with no atom moved, in the dielectric-dependent hybrid DD-r²SCANH, which here is r²SCAN with 10.1% exact exchange at every range."], "structure": {"origin_choice": 2, "cell": {"a": 8.537, "c": 12.064}, "sites": [["Ag", "8c", 0, 0, 0], ["Ag", "16g", 0.3153, 0.5653, 0.875], ["Cu", "8e", 0, 0.25, 0.2245], ["S", "16h", 0, -0.0023, 0.2131]], "relaxed_in": "r²SCAN", "starting_structure": "a measured one from the Crystallography Open Database"}, "values": {"band_gap_by_DD-r²SCANH_in_eV": 1.01, "excess_of_the_least_direct_gap_over_the_band_gap_by_DD-r²SCANH_in_eV": 0, "electronic_permittivity_by_r²SCAN": 9.86}, "notes_on_the_results": {"notes": ["That share is the inverse of the electronic permittivity, which by perturbation theory in r²SCAN is 9.86, the mean of the principal values 9.83, 9.83 and 9.90.", "Band gap in DD-r²SCANH, with spin–orbit coupling: 1.01 eV, direct, at Γ. Without the coupling the band gap is 1.02 eV. The change that the coupling makes was found on a coarser k-mesh."]}, "run_times": {"this_calculation": ["r²SCAN DFPT permittivity and Born charges with their ground state (24 atoms, 5×5×5 k-mesh, further k-points of its own for the field's response): 1.8 min on 16 vCPUs (AMD EPYC).", "r²SCAN-based global hybrid single point, 2 runs (24 atoms): 25 s (2×2×2 k-mesh) and 3.3 min (75 k-points) on 16 vCPUs.", "r²SCAN-based global hybrid single point with band energies (24 atoms, 75 k-points, bands at 4 k-points): 3.7 min on 32 vCPUs (Intel Xeon).", "r²SCAN-based global hybrid single point with band energies (24 atoms, 2×2×2 k-mesh, bands at 1 k-point): 35 s on 16 vCPUs (AMD EPYC).", "r²SCAN+SOC single point with band energies (24 atoms, 3×3×3 k-mesh, with a search for the band edges over many further k-points): 25 s on 16 vCPUs (Intel Xeon).", "r²SCAN-based global hybrid+SOC single point (24 atoms, 2×2×2 k-mesh): 2.2 min on 32 vCPUs (AMD EPYC).", "Together these used 4.9 vCPU-hours."]}}